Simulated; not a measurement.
{"material": "amorphous SiO₂/largely crystalline HfO₂ with an oxide layer of 50% Ge and 50% Sr", "family": "dipole layers between amorphous silica and largely crystalline hafnia", "design": {"dopant": "Ge", "codopant": "Sr", "share": 50}, "added_cations_1e14_per_cm2": {"Ge": 3.63, "Sr": 3.63}, "method": "Learned potentials made this structure. NEP89 quenched the two films, and PET-MAD relaxed them, and then, with every mass set to 25 u, melted the middle of the stack at 5000 K, held it at 3200 K for 4.5 ps, cooled it to 1400 K in 9 ps and then to 100 K, and relaxed it. r²SCAN at 500 eV (PAW, Γ point, dipole correction) then relaxed it for up to 12 steps, towards 0.12 eV/Å. Atoms tagged 0 stayed where the potentials put them, and those tagged 2 moved as one body. The undoped stacks' and crystalline oxides' values were calculated beforehand in the DFT code, with the same PAW files. A threshold shift is the vacuum step of a blank, which is the same stack with a layer of HfO₂, less this stack's.", "check_against_measurements": "This method missed its check: for six elements, differences between mean shifts were 0.32 V off, where 0.25 was allowed and predicting no change gives 0.44. That supports a large change's direction, and not its size. The other quantities are unchecked. No measured shift was compared for Ge. Measured with Sr alone, in other stacks: the most negative of five caps of unknown dose (Kirsch et al., Applied Physics Letters, 2008), whose shifts were 0.25 to 0.6 V in size (Sivasubramani et al., VLSI Symposium 2007).", "limits": "There is no silicon channel, gate metal or fixed charge, and the layer was put at the interface by hand. The potentials have no explicit long-range electrostatics. PET-MAD's energies favour large dipoles more than r²SCAN's do, so it probably exaggerates differences between layers. The slab's free faces can set its gap. The melt's height is fixed by an assumed volume for each oxide, which the added thickness mostly repeats.", "note": "This is one small glass. Its step scatters from glass to glass by 0.6 to 1.2 V, depending on the layer, so only the mean of many is a prediction. A state's shares are as the DFT code divides it among the atoms, and another division would give other shares.", "zero_of_the_shifts": "The blank only adds HfO₂ to HfO₂, which should shift nothing, yet its vacuum step lies 0.26 ± 0.05 V from that of the stack with no layer, for an unknown cause. So the zero of these shifts is unsure by about that much, and those from the blank were mostly more negative than the measured ones.", "threshold_shift_of_all_cells_V": {"mean": -0.64, "standard_error": 0.074, "cells": 128, "mean_from_the_stack_with_no_layer": -0.375}, "r2SCAN": {"vacuum_step_hafnia_less_silica_eV": -1.51, "slab_gap_eV": 3.662, "highest_filled_state_shares": {"O": 0.94, "Si": 0.04, "Hf": 0.0, "Ge": 0.0, "Sr": 0.01}, "lowest_empty_state_shares": {"O": 0.39, "Si": 0.0, "Hf": 0.61, "Ge": 0.0, "Sr": 0.0}, "threshold_shift_V": -0.113, "largest_force_left_eV_per_angstrom": 0.048, "dopants": {"Ge": {"effective_coordination_number": 3.95, "oxygen_bond_angstrom": 1.754, "share_of_its_oxygens_on_Si": 0.38, "share_of_its_oxygens_on_Hf": 0.23}, "Sr": {"effective_coordination_number": 5.05, "oxygen_bond_angstrom": 2.602, "share_of_its_oxygens_on_Si": 0.38, "share_of_its_oxygens_on_Hf": 0.57}}, "Si_O_Si_bridges": 43, "oxygens_on_one_Si": 10, "O_O_bonds": 0}, "structure_from_the_learned_potentials": {"cell_angstrom": [10.5, 10.5, 29.0], "elements": "O Si O Si O O O Si Si Si Si O O O O O O O Si O O O O O O O O Si Si O O O Si Si Si Si O O O O O Si O Si Si O O Si O O O Si Si Si O O Si O O O O O O O O O O Si Si O O Si O O O O Hf O Hf O Hf O O O O O O O Hf O O O O Hf O Hf Hf Hf Hf Hf O O O O O O O O Hf Hf O O O O O O O O Hf Hf O O Hf O Hf O O Hf O Hf O Hf O O Hf O Hf O Hf Hf O Hf O O O Ge O O O O Sr Ge Ge Sr O Sr O O O Sr O O Ge O", "tags": "11100011011101111000110011011101001011001111000111100000000100000100000112211211111112122112122122112222121111211122211212222222211211212212112211111111111111111111", "positions_angstrom": [[10.352, 2.784, 10.538], [2.434, 7.498, 12.792], [7.093, 2.425, 10.343], [8.991, 2.382, 6.41], [5.299, 9.043, 7.309], [9.316, 6.219, 5.324], [1.701, 10.107, 14.151], [9.751, 1.366, 11.02], [4.609, 7.704, 7.892], [4.028, 5.266, 11.519], [7.476, 2.673, 11.974], [1.887, 9.924, 9.809], [9.418, 9.768, 7.671], [0.231, 0.207, 11.557], [7.019, 5.817, 9.897], [5.343, 6.152, 11.777], [4.092, 5.044, 9.904], [3.86, 3.095, 8.197], [1.38, 1.75, 6.769], [6.755, 5.609, 5.316], [1.605, 7.417, 14.22], [4.863, 7.575, 9.491], [10.026, 8.776, 5.323], [5.055, 3.831, 6.057], [8.068, 4.154, 12.414], [8.918, 0.758, 9.765], [8.08, 2.36, 7.764], [6.082, 7.046, 10.548], [0.255, 4.368, 10.385], [10.041, 4.218, 14.268], [10.437, 7.407, 7.521], [2.733, 6.066, 12.104], [5.292, 5.45, 5.99], [2.692, 6.386, 6.341], [2.611, 0.801, 9.437], [8.342, 5.941, 8.949], [8.79, 6.382, 13.625], [9.677, 5.247, 9.554], [0.071, 2.704, 6.682], [8.96, 0.892, 5.705], [1.73, 4.323, 9.687], [1.022, 8.827, 14.908], [4.082, 3.828, 12.312], [0.808, 9.377, 10.834], [9.948, 10.167, 6.173], [8.339, 5.241, 7.509], [8.464, 3.611, 5.491], [7.64, 1.486, 9.072], [8.717, 1.606, 12.252], [1.459, 8.353, 11.855], [6.328, 2.249, 12.969], [4.161, 2.634, 6.675], [5.199, 0.071, 7.824], [8.218, 5.172, 5.89], [0.951, 0.298, 6.17], [2.693, 2.35, 6.003], [10.4, 7.28, 5.89], [2.547, 5.174, 7.434], [3.906, 0.121, 8.802], [10.222, 8.575, 9.978], [8.208, 7.57, 8.79], [5.4, 6.366, 7.357], [3.919, 6.022, 5.306], [6.625, 0.3, 8.531], [1.715, 1.569, 8.332], [2.973, 1.728, 10.717], [4.995, 1.237, 6.698], [9.597, 8.398, 8.521], [3.162, 4.442, 8.762], [3.12, 7.67, 7.235], [1.366, 6.71, 5.489], [9.379, 5.014, 13.005], [3.845, 8.282, 13.046], [1.888, 9.634, 23.689], [1.89, 6.136, 23.694], [7.512, 9.352, 16.27], [4.387, 4.437, 19.497], [1.887, 2.633, 23.69], [6.523, 9.605, 17.951], [0.308, 6.121, 20.099], [4.161, 1.034, 19.467], [7.23, 2.63, 16.259], [2.448, 0.672, 18.56], [3.072, 1.456, 16.017], [2.208, 4.013, 15.661], [4.294, 4.386, 21.68], [5.892, 4.442, 18.067], [9.543, 4.391, 21.679], [3.039, 7.884, 23.265], [5.208, 9.685, 19.907], [8.536, 5.779, 18.976], [9.547, 7.883, 21.68], [1.746, 8.87, 16.358], [3.036, 0.884, 23.262], [6.814, 0.886, 21.876], [1.728, 2.337, 17.318], [0.453, 9.634, 22.16], [5.704, 6.135, 22.164], [4.19, 7.749, 19.555], [9.489, 7.613, 19.531], [9.54, 0.89, 21.677], [1.568, 4.386, 21.875], [9.58, 9.638, 23.628], [9.578, 2.638, 23.63], [0.676, 4.055, 17.881], [9.581, 6.135, 23.636], [10.464, 7.912, 17.912], [5.63, 6.179, 20.05], [8.124, 7.751, 15.013], [10.007, 4.354, 19.41], [6.818, 4.387, 21.874], [3.296, 2.996, 18.669], [0.339, 2.569, 20.098], [3.319, 5.984, 18.89], [4.29, 0.885, 21.68], [7.141, 6.135, 23.693], [4.331, 9.636, 23.638], [0.076, 0.864, 17.824], [6.79, 2.494, 18.115], [8.285, 0.886, 23.262], [10.385, 9.659, 19.939], [4.331, 6.133, 23.633], [8.29, 7.885, 23.264], [1.573, 7.885, 21.874], [3.036, 4.383, 23.264], [7.137, 2.637, 23.691], [6.821, 7.884, 21.876], [5.7, 2.637, 22.164], [7.139, 9.634, 23.69], [9.527, 1.095, 19.534], [4.457, 9.609, 15.254], [5.701, 9.634, 22.165], [5.397, 0.906, 17.903], [7.835, 0.576, 18.565], [0.451, 2.636, 22.161], [8.494, 2.943, 19.116], [8.288, 4.386, 23.263], [1.565, 0.885, 21.873], [1.183, 9.536, 18.191], [0.453, 6.136, 22.164], [5.501, 2.593, 20.021], [6.799, 6.337, 18.149], [4.296, 7.891, 21.683], [4.327, 2.635, 23.632], [4.397, 6.468, 15.284], [4.775, 7.967, 14.577], [2.514, 8.63, 19.271], [7.64, 8.188, 18.938], [9.906, 8.887, 14.91], [3.861, 1.036, 13.275], [5.905, 10.107, 12.379], [3.123, 2.34, 12.349], [1.025, 3.332, 14.594], [6.094, 4.171, 14.673], [6.72, 8.349, 11.152], [2.11, 6.154, 16.741], [7.457, 6.388, 16.268], [5.333, 7.866, 17.872], [0.058, 5.053, 11.868], [8.915, 0.893, 15.741], [6.445, 8.211, 14.04], [1.574, 2.75, 13.008], [3.209, 0.285, 14.794], [0.466, 2.047, 15.622]]}, "structure_after_r2SCAN": {"cell_angstrom": [10.5, 10.5, 29.0], "elements": "O Si O Si O O O Si Si Si Si O O O O O O O Si O O O O O O O O Si Si O O O Si Si Si Si O O O O O Si O Si Si O O Si O O O Si Si Si O O Si O O O O O O O O O O Si Si O O Si O O O O Hf O Hf O Hf O O O O O O O Hf O O O O Hf O Hf Hf Hf Hf Hf O O O O O O O O Hf Hf O O O O O O O O Hf Hf O O Hf O Hf O O Hf O Hf O Hf O O Hf O Hf O Hf Hf O Hf O O O Ge O O O O Sr Ge Ge Sr O Sr O O O Sr O O Ge O", "tags": "11100011011101111000110011011101001011001111000111100000000100000100000112211211111112122112122122112222121111211122211212222222211211212212112211111111111111111111", "positions_angstrom": [[10.362, 2.74, 10.462], [2.425, 7.381, 12.664], [7.118, 2.406, 10.323], [8.991, 2.382, 6.41], [5.299, 9.043, 7.309], [9.316, 6.219, 5.324], [1.715, 9.977, 13.955], [9.77, 1.338, 10.999], [4.609, 7.704, 7.892], [4.074, 5.196, 11.492], [7.491, 2.632, 11.948], [1.874, 9.925, 9.787], [9.418, 9.768, 7.671], [0.23, 0.168, 11.558], [7.013, 5.794, 9.875], [5.363, 6.11, 11.761], [4.139, 4.992, 9.883], [3.86, 3.095, 8.197], [1.38, 1.75, 6.769], [6.755, 5.609, 5.316], [1.571, 7.273, 14.065], [4.837, 7.549, 9.491], [10.026, 8.776, 5.323], [5.055, 3.831, 6.057], [8.083, 4.11, 12.364], [8.921, 0.725, 9.757], [8.08, 2.36, 7.764], [6.078, 7.016, 10.527], [0.264, 4.325, 10.332], [10.06, 4.19, 14.214], [10.437, 7.407, 7.521], [2.734, 5.948, 12.007], [5.292, 5.45, 5.99], [2.692, 6.386, 6.341], [2.608, 0.794, 9.421], [8.342, 5.941, 8.949], [8.878, 6.373, 13.429], [9.678, 5.234, 9.54], [0.071, 2.704, 6.682], [8.96, 0.892, 5.705], [1.741, 4.307, 9.657], [1.02, 8.705, 14.712], [4.129, 3.766, 12.301], [0.809, 9.352, 10.809], [9.948, 10.167, 6.173], [8.339, 5.241, 7.509], [8.464, 3.611, 5.491], [7.654, 1.467, 9.061], [8.758, 1.595, 12.246], [1.472, 8.252, 11.73], [6.34, 2.166, 12.917], [4.161, 2.634, 6.675], [5.199, 0.071, 7.824], [8.218, 5.172, 5.89], [0.951, 0.298, 6.17], [2.693, 2.35, 6.003], [10.4, 7.28, 5.89], [2.547, 5.174, 7.434], [3.906, 0.121, 8.802], [10.199, 8.574, 9.975], [8.208, 7.57, 8.79], [5.4, 6.366, 7.357], [3.919, 6.022, 5.306], [6.625, 0.3, 8.531], [1.715, 1.569, 8.332], [3.006, 1.734, 10.666], [4.995, 1.237, 6.698], [9.597, 8.398, 8.521], [3.162, 4.442, 8.762], [3.12, 7.67, 7.235], [1.366, 6.71, 5.489], [9.408, 4.952, 12.925], [3.826, 8.177, 12.91], [1.928, 9.367, 23.407], [1.929, 5.869, 23.412], [7.551, 9.239, 16.036], [4.428, 4.185, 19.215], [1.926, 2.367, 23.408], [6.544, 9.381, 17.707], [0.346, 5.867, 19.824], [4.191, 0.784, 19.212], [7.243, 2.363, 16.026], [2.415, 0.446, 18.427], [3.06, 1.261, 15.911], [2.318, 3.893, 15.438], [4.333, 4.119, 21.398], [5.914, 4.191, 17.76], [9.582, 4.125, 21.397], [3.078, 7.618, 22.983], [5.256, 9.43, 19.647], [8.571, 5.529, 18.697], [9.586, 7.617, 21.398], [1.792, 8.751, 16.134], [3.075, 0.618, 22.98], [6.854, 0.62, 21.594], [1.706, 2.1, 17.179], [0.492, 9.367, 21.878], [5.743, 5.869, 21.882], [4.234, 7.498, 19.284], [9.53, 7.356, 19.25], [9.579, 0.624, 21.395], [1.608, 4.119, 21.593], [9.619, 9.371, 23.346], [9.617, 2.372, 23.348], [0.704, 3.867, 17.63], [9.621, 5.869, 23.354], [10.528, 7.636, 17.634], [5.683, 5.918, 19.768], [8.122, 7.622, 14.817], [10.027, 4.111, 19.15], [6.858, 4.12, 21.592], [3.325, 2.738, 18.448], [0.385, 2.312, 19.805], [3.362, 5.734, 18.643], [4.329, 0.619, 21.398], [7.18, 5.869, 23.411], [4.37, 9.37, 23.356], [0.07, 0.602, 17.553], [6.821, 2.225, 17.872], [8.324, 0.62, 22.98], [10.409, 9.388, 19.67], [4.37, 5.866, 23.351], [8.329, 7.618, 22.982], [1.613, 7.618, 21.592], [3.075, 4.117, 22.982], [7.176, 2.371, 23.409], [6.86, 7.618, 21.594], [5.739, 2.37, 21.882], [7.179, 9.368, 23.408], [9.542, 0.848, 19.267], [4.492, 9.476, 15.077], [5.741, 9.368, 21.883], [5.399, 0.658, 17.636], [7.803, 0.332, 18.426], [0.49, 2.369, 21.879], [8.541, 2.691, 18.831], [8.327, 4.12, 22.981], [1.604, 0.618, 21.591], [1.205, 9.31, 17.967], [0.492, 5.87, 21.882], [5.545, 2.342, 19.747], [6.837, 6.098, 17.889], [4.335, 7.624, 21.401], [4.366, 2.368, 23.35], [4.366, 6.317, 15.098], [4.775, 7.816, 14.414], [2.57, 8.377, 18.982], [7.691, 7.933, 18.643], [9.915, 8.792, 14.718], [3.861, 0.976, 13.2], [5.848, 10.057, 12.311], [3.131, 2.3, 12.304], [1.037, 3.267, 14.472], [5.916, 4.003, 14.655], [6.721, 8.329, 11.095], [2.062, 5.995, 16.56], [7.461, 6.201, 16.005], [5.373, 7.632, 17.606], [0.106, 4.969, 11.821], [8.953, 0.75, 15.316], [6.436, 8.062, 13.876], [1.546, 2.674, 12.876], [3.206, 0.125, 14.66], [0.478, 1.947, 15.449]]}, "run_times": ["melt and quench of 2 cells with the learned potential PET-MAD, 64 runs (164 atoms): 3,518 to 6,139 s each on 4 vCPUs (AMD EPYC).", "r²SCAN relaxation, 128 runs (164 atoms): 112 to 991 s each on 16 vCPUs (AMD EPYC, Intel Xeon).", "HSE06 single point, 4 runs (164 atoms): 433 to 729 s each on 16 vCPUs (AMD EPYC, Intel Xeon)."]}